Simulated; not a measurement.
{"formula": "B6O", "space_group": "R-3m", "property": "large polarons", "method": {"name": "r²SCAN, by Fröhlich's model and Feynman's solution of it, from the band masses, the Born charges and the vibrations at Γ", "program": "dft", "known_error": "In our tests on six simple semiconductors and halides, the electrons' coupling lay within 20% of the value that follows from measurements in five (listed by Devreese, arXiv:cond-mat/0004497) and was half of it in CuCl (whose measured phonon we took from memory), and holes, edges of d or f bands and compounds of Pb, Bi or Po weren't tested."}, "notes": ["Masses are in electron masses, at the polar phonons' energy from each band edge, and α is the Fröhlich coupling. The model leaves out short-range forces, which can trap a carrier whatever its α.", "Here k is in the reciprocal vectors of the cell that is given.", "The remaining notes are on the crystal's structure and ground state.", "The gap in r²SCAN is typically 20 to 30% too narrow, by our tests."], "structure": {"cell": {"a": 5.372, "c": 12.28}, "sites": [["B", "18h", 0.1104, 0.8896, 0.3875], ["B", "18h", 0.1581, 0.8419, 0.1404], ["O", "6c", 0, 0, 0.122]], "relaxed_in": "r²SCAN", "starting_structure": "a measured one from the Crystallography Open Database"}, "values": {"electron_frohlich_coupling": 0.119, "electron_polaron_binding_meV": 15, "electron_polaron_mass_m_e": 0.34, "hole_frohlich_coupling": null, "hole_polaron_binding_meV": null, "hole_polaron_mass_m_e": null, "mean_longitudinal_polar_phonon_meV": 124}, "ground_state": {"method": "r²SCAN", "program": "dft", "energy_above_hull_meV_per_atom": 0, "magnetic_order": "none"}, "notes_on_the_results": {"notes": ["ε∞ is 5.59 and ε₀ is 6.26, and 1/ε∞ − 1/ε₀, as a mean over directions, is 0.0194. The longitudinal polar modes that screen most lie between 99 and 138 meV.", "Electrons, at the zone-boundary point k = (0, 0, 1.5): the conductivity mass is 0.33, and α uses ⟨√m⟩² = 0.33. Summed over the polar modes, α is 0.12, and with a mean phonon of 125 meV the length √(ħ/2mω) is 9.6 Å. The polaron is bound by 14.9 meV, and its mass is 0.34.", "Holes, at the zone-boundary point k = (0, 0, 1.5): the conductivity mass is 0.54, and α uses ⟨√m⟩² = 0.55. Summed over the polar modes, α is 0.15, and with a mean phonon of 125 meV the length √(ħ/2mω) is 7.4 Å. The polaron is bound by 19.4 meV, and its mass is 0.55. None of these numbers for the holes counts as a value, since in r²SCAN another valley, or a flat stretch of the band, lies within 0.05 eV of their edge, and the model leaves that out."]}, "run_times": {"this_property": ["r²SCAN DFPT Γ-point phonons, permittivity and Born charges with their ground state (14 atoms, 175 k-points, 288-point k-mesh for the field's response in a reduced basis): 2.3 min on 16 vCPUs (Intel Xeon).", "r²SCAN single point with band energies, 4 runs (14 atoms, 108 k-points): from 2 s (bands at 5 k-points) to 4 s (bands at 56 k-points) on 4 vCPUs, summing to 11 s.", "Together these used 38 vCPU-minutes."]}}